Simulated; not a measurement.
{"material": "amorphous SiO₂/largely crystalline HfO₂ with an oxide layer of 75% Th and 25% Ba", "family": "dipole layers between amorphous silica and largely crystalline hafnia", "design": {"dopant": "Th", "codopant": "Ba", "share": 25}, "added_cations_1e14_per_cm2": {"Ba": 1.81, "Th": 5.44}, "method": "Learned potentials made this structure. NEP89 quenched the two films, and PET-MAD relaxed them, and then, with every mass set to 25 u, melted the middle of the stack at 5000 K, held it at 3200 K for 4.5 ps, cooled it to 1400 K in 9 ps and then to 100 K, and relaxed it. r²SCAN at 500 eV (PAW, Γ point, dipole correction) then relaxed it for up to 12 steps, towards 0.12 eV/Å. Atoms tagged 0 stayed where the potentials put them, and those tagged 2 moved as one body. The undoped stacks' and crystalline oxides' values were calculated beforehand in the DFT code, with the same PAW files. A threshold shift is the vacuum step of a blank, which is the same stack with a layer of HfO₂, less this stack's.", "check_against_measurements": "This method missed its check: for six elements, differences between mean shifts were 0.32 V off, where 0.25 was allowed and predicting no change gives 0.44. That supports a large change's direction, and not its size. The other quantities are unchecked. No measured shift was compared for Ba. No measured shift was compared for Th.", "limits": "There is no silicon channel, gate metal or fixed charge, and the layer was put at the interface by hand. The potentials have no explicit long-range electrostatics. PET-MAD's energies favour large dipoles more than r²SCAN's do, so it probably exaggerates differences between layers. The slab's free faces can set its gap. The melt's height is fixed by an assumed volume for each oxide, which the added thickness mostly repeats.", "note": "This is one small glass. Its step scatters from glass to glass by 0.6 to 1.2 V, depending on the layer, so only the mean of many is a prediction. A state's shares are as the DFT code divides it among the atoms, and another division would give other shares.", "zero_of_the_shifts": "The blank only adds HfO₂ to HfO₂, which should shift nothing, yet its vacuum step lies 0.26 ± 0.05 V from that of the stack with no layer, for an unknown cause. So the zero of these shifts is unsure by about that much, and those from the blank were mostly more negative than the measured ones.", "threshold_shift_of_all_cells_V": {"mean": -0.793, "standard_error": 0.072, "cells": 128, "mean_from_the_stack_with_no_layer": -0.529}, "r2SCAN": {"vacuum_step_hafnia_less_silica_eV": -0.454, "slab_gap_eV": 4.269, "highest_filled_state_shares": {"O": 0.96, "Si": 0.0, "Hf": 0.04, "Th": 0.0, "Ba": 0.0}, "lowest_empty_state_shares": {"O": 0.55, "Si": 0.06, "Hf": 0.2, "Th": 0.17, "Ba": 0.01}, "threshold_shift_V": -1.172, "largest_force_left_eV_per_angstrom": 0.117, "dopants": {"Ba": {"effective_coordination_number": 5.45, "oxygen_bond_angstrom": 2.695, "share_of_its_oxygens_on_Si": 0.73, "share_of_its_oxygens_on_Hf": 0.18}, "Th": {"effective_coordination_number": 6.03, "oxygen_bond_angstrom": 2.351, "share_of_its_oxygens_on_Si": 0.35, "share_of_its_oxygens_on_Hf": 0.71}}, "Si_O_Si_bridges": 42, "oxygens_on_one_Si": 12, "O_O_bonds": 0}, "structure_from_the_learned_potentials": {"cell_angstrom": [10.5, 10.5, 30.0], "elements": "O Si O O O O O O O O O O O Si Si Si O O Si Si O O O O Si Si O Si Si O Si O Si O O O O Si O Si Si O O O Si O O O O O Si O O O O O O O Si O Si O Si O O Si Si Si Si O O O O Hf O O O Hf O O O Hf O O Hf O O Hf Hf O O Hf O O O O Hf O O O O Hf Hf O Hf O Hf Hf O Hf O O O Hf O O Hf O O Hf O O O Hf Hf O Hf O O O O Hf Hf O O Hf O O O O O Hf O O Th O O O Ba O O O Th O O Th O O O Th O Ba Th O Th O", "tags": "1001100011101111001100100000111001101100011111010110100111100001110011001211212221112211222111111221212222212112122211212211211122122112211122211111111111111111111111", "positions_angstrom": [[8.35, 2.848, 12.041], [8.002, 7.991, 6.158], [7.133, 3.147, 7.529], [8.029, 6.45, 9.556], [10.315, 4.231, 12.957], [8.863, 3.274, 5.622], [6.727, 7.056, 5.772], [1.797, 2.548, 8.608], [9.205, 10.28, 12.058], [3.448, 7.84, 10.061], [0.392, 8.382, 16.842], [3.029, 1.208, 6.694], [0.344, 1.616, 12.417], [5.922, 9.931, 12.138], [10.013, 3.016, 11.998], [0.808, 7.706, 12.023], [7.755, 9.486, 5.497], [6.931, 1.698, 5.273], [4.869, 4.797, 11.59], [1.856, 7.804, 17.283], [6.109, 5.636, 7.905], [7.339, 0.576, 7.633], [10.467, 3.243, 10.447], [2.779, 5.827, 8.51], [5.842, 5.8, 6.317], [6.678, 1.872, 8.4], [9.803, 2.257, 8.077], [6.895, 0.259, 6.074], [4.607, 8.842, 9.538], [1.275, 6.812, 10.735], [8.676, 8.809, 11.658], [10.271, 7.116, 8.29], [10.006, 3.238, 6.759], [4.607, 5.005, 13.144], [3.804, 1.189, 16.244], [5.298, 10.439, 6.076], [5.876, 5.664, 10.652], [6.961, 2.332, 11.396], [10.113, 4.796, 7.205], [2.876, 5.554, 6.91], [8.895, 7.682, 8.948], [7.237, 1.999, 9.867], [5.645, 3.295, 11.557], [5.026, 9.814, 10.774], [0.174, 0.243, 11.547], [2.332, 1.13, 18.615], [8.03, 8.326, 7.743], [4.042, 7.204, 14.806], [1.516, 6.285, 6.325], [10.099, 6.491, 18.444], [2.628, 2.302, 16.027], [4.183, 9.732, 8.242], [6.568, 0.952, 12.15], [0.881, 2.665, 6.11], [4.234, 6.1, 6.187], [9.072, 8.78, 10.086], [1.102, 9.393, 11.854], [1.592, 7.209, 13.324], [2.711, 6.386, 10.033], [3.01, 3.944, 6.717], [10.464, 6.344, 6.866], [6.355, 4.455, 5.502], [4.367, 0.51, 7.28], [3.399, 5.177, 10.909], [0.368, 0.691, 9.995], [6.426, 6.371, 9.312], [2.219, 2.569, 7.028], [7.271, 3.165, 5.917], [0.368, 2.178, 9.296], [5.848, 7.878, 9.197], [9.401, 7.14, 5.86], [5.075, 1.674, 8.182], [7.197, 6.913, 18.203], [9.192, 10.141, 24.3], [3.595, 10.17, 20.533], [1.204, 1.499, 16.09], [5.692, 8.677, 22.906], [9.267, 6.522, 20.379], [2.192, 0.9, 22.72], [2.192, 3.426, 22.908], [7.442, 0.934, 24.675], [8.913, 7.798, 17.435], [2.597, 3.637, 17.039], [8.741, 9.832, 17.075], [7.441, 7.559, 23.196], [3.94, 6.185, 24.667], [8.705, 0.723, 19.35], [5.729, 3.12, 19.982], [2.192, 10.142, 24.301], [3.943, 8.993, 24.727], [9.19, 0.895, 22.717], [5.604, 10.427, 20.906], [7.274, 4.044, 14.847], [4.046, 2.269, 20.996], [2.267, 6.286, 16.857], [5.122, 5.054, 19.825], [7.218, 0.437, 17.761], [3.942, 0.935, 24.671], [2.192, 8.676, 22.909], [8.819, 4.674, 16.775], [5.692, 6.152, 22.714], [9.127, 2.768, 20.106], [3.942, 2.31, 23.2], [9.192, 3.42, 22.911], [5.692, 4.894, 24.296], [7.439, 3.745, 24.726], [3.94, 7.561, 23.198], [2.169, 1.139, 20.615], [7.441, 8.993, 24.723], [6.956, 3.872, 16.937], [10.201, 2.498, 18.338], [0.443, 3.742, 24.726], [7.533, 3.469, 18.89], [5.693, 10.144, 24.3], [9.193, 8.672, 22.908], [0.439, 6.183, 24.676], [9.235, 9.902, 20.823], [5.82, 1.041, 19.223], [9.195, 6.144, 22.715], [2.26, 6.828, 20.44], [2.186, 6.149, 22.717], [3.942, 3.744, 24.726], [9.765, 4.632, 20.117], [3.961, 4.974, 18.025], [0.441, 7.555, 23.201], [4.034, 7.375, 21.038], [5.807, 7.026, 19.83], [8.072, 7.213, 15.636], [0.442, 8.992, 24.727], [7.441, 6.186, 24.667], [2.31, 5.21, 19.344], [2.191, 4.893, 24.299], [7.441, 2.308, 23.201], [2.952, 3.065, 14.608], [0.436, 2.257, 21.085], [0.442, 2.307, 23.2], [5.692, 3.427, 22.906], [7.443, 7.012, 21.034], [4.553, 6.985, 18.105], [0.418, 7.415, 21.111], [5.694, 0.901, 22.719], [9.192, 4.892, 24.3], [0.44, 0.932, 24.671], [7.111, 1.909, 16.524], [2.72, 5.45, 14.493], [5.69, 8.992, 19.492], [0.654, 10.32, 20.152], [5.105, 9.865, 13.486], [2.742, 9.595, 14.166], [5.102, 3.287, 18.064], [7.117, 8.779, 12.037], [7.392, 9.837, 21.403], [3.956, 10.083, 18.14], [0.53, 5.084, 15.398], [9.653, 7.643, 12.305], [5.729, 7.404, 16.143], [7.346, 2.415, 21.128], [9.053, 8.498, 19.464], [2.118, 8.115, 18.871], [8.998, 5.287, 14.548], [5.306, 5.137, 16.384], [5.437, 2.187, 14.354], [0.275, 0.362, 17.82], [5.901, 9.686, 16.892], [0.445, 4.555, 17.684], [2.83, 8.922, 16.591]]}, "structure_after_r2SCAN": {"cell_angstrom": [10.5, 10.5, 30.0], "elements": "O Si O O O O O O O O O O O Si Si Si O O Si Si O O O O Si Si O Si Si O Si O Si O O O O Si O Si Si O O O Si O O O O O Si O O O O O O O Si O Si O Si O O Si Si Si Si O O O O Hf O O O Hf O O O Hf O O Hf O O Hf Hf O O Hf O O O O Hf O O O O Hf Hf O Hf O Hf Hf O Hf O O O Hf O O Hf O O Hf O O O Hf Hf O Hf O O O O Hf Hf O O Hf O O O O O Hf O O Th O O O Ba O O O Th O O Th O O O Th O Ba Th O Th O", "tags": "1001100011101111001100100000111001101100011111010110100111100001110011001211212221112211222111111221212222212112122211212211211122122112211122211111111111111111111111", "positions_angstrom": [[8.36, 2.892, 12.028], [8.002, 7.991, 6.158], [7.133, 3.147, 7.529], [8.045, 6.439, 9.532], [10.292, 4.328, 12.974], [8.863, 3.274, 5.622], [6.727, 7.056, 5.772], [1.797, 2.548, 8.608], [9.249, 10.341, 12.043], [3.508, 7.839, 10.05], [0.783, 8.911, 16.908], [3.029, 1.208, 6.694], [0.357, 1.713, 12.436], [5.976, 9.983, 12.159], [10.01, 3.109, 12.016], [0.924, 7.818, 12.053], [7.755, 9.486, 5.497], [6.931, 1.698, 5.273], [4.908, 4.866, 11.591], [2.22, 8.283, 17.392], [6.109, 5.636, 7.905], [7.339, 0.576, 7.633], [10.466, 3.307, 10.448], [2.779, 5.827, 8.51], [5.842, 5.8, 6.317], [6.678, 1.872, 8.4], [9.803, 2.257, 8.077], [6.895, 0.259, 6.074], [4.65, 8.862, 9.546], [1.329, 6.881, 10.764], [8.738, 8.86, 11.675], [10.271, 7.116, 8.29], [10.006, 3.238, 6.759], [4.743, 5.231, 13.115], [4.171, 1.626, 16.432], [5.298, 10.439, 6.076], [5.894, 5.703, 10.619], [6.969, 2.386, 11.39], [10.113, 4.796, 7.205], [2.876, 5.554, 6.91], [8.895, 7.682, 8.948], [7.228, 2.036, 9.859], [5.658, 3.354, 11.573], [5.086, 9.823, 10.785], [0.217, 0.333, 11.575], [2.678, 1.601, 18.743], [8.03, 8.326, 7.743], [4.302, 7.511, 14.884], [1.516, 6.285, 6.325], [10.414, 7.0, 18.478], [2.983, 2.706, 16.151], [4.183, 9.732, 8.242], [6.611, 1.0, 12.133], [0.881, 2.665, 6.11], [4.234, 6.1, 6.187], [9.082, 8.77, 10.094], [1.171, 9.5, 11.865], [1.744, 7.374, 13.342], [2.741, 6.402, 10.041], [3.01, 3.944, 6.717], [10.464, 6.344, 6.866], [6.355, 4.455, 5.502], [4.367, 0.51, 7.28], [3.428, 5.186, 10.902], [0.388, 0.751, 10.015], [6.443, 6.398, 9.293], [2.219, 2.569, 7.028], [7.271, 3.165, 5.917], [0.362, 2.226, 9.31], [5.893, 7.914, 9.164], [9.401, 7.14, 5.86], [5.075, 1.674, 8.182], [7.531, 7.482, 18.296], [9.547, 10.736, 24.418], [3.933, 10.716, 20.698], [1.551, 1.924, 16.228], [6.046, 9.273, 23.025], [9.617, 7.081, 20.452], [2.547, 1.496, 22.838], [2.547, 4.021, 23.026], [7.797, 1.53, 24.794], [9.241, 8.315, 17.477], [2.947, 4.13, 17.059], [9.088, 10.354, 17.169], [7.796, 8.154, 23.314], [4.295, 6.781, 24.786], [9.044, 1.23, 19.481], [6.082, 3.61, 20.075], [2.547, 10.738, 24.419], [4.298, 9.588, 24.846], [9.545, 1.49, 22.835], [5.948, 10.924, 21.075], [7.533, 4.455, 14.919], [4.384, 2.842, 21.112], [2.541, 6.741, 16.983], [5.491, 5.551, 19.93], [7.559, 0.926, 17.917], [4.297, 1.53, 24.789], [2.547, 9.271, 23.027], [9.124, 5.102, 16.828], [6.047, 6.747, 22.833], [9.48, 3.286, 20.237], [4.296, 2.906, 23.319], [9.546, 4.016, 23.03], [6.047, 5.49, 24.415], [7.794, 4.34, 24.844], [4.295, 8.157, 23.316], [2.535, 1.709, 20.738], [7.796, 9.588, 24.841], [7.261, 4.306, 17.006], [10.568, 3.009, 18.479], [0.798, 4.337, 24.844], [7.866, 3.87, 18.941], [6.048, 10.739, 24.418], [9.548, 9.267, 23.026], [0.794, 6.778, 24.794], [9.587, 10.397, 20.948], [6.148, 1.517, 19.37], [9.55, 6.74, 22.834], [2.608, 7.338, 20.566], [2.541, 6.745, 22.836], [4.297, 4.34, 24.844], [10.01, 5.175, 20.173], [4.293, 5.461, 18.152], [0.796, 8.151, 23.32], [4.376, 7.895, 21.148], [6.161, 7.52, 19.946], [8.376, 7.67, 15.712], [0.797, 9.587, 24.846], [7.796, 6.781, 24.786], [2.645, 5.72, 19.466], [2.546, 5.489, 24.418], [7.796, 2.903, 23.32], [3.318, 3.363, 14.686], [0.812, 2.867, 21.204], [0.797, 2.902, 23.318], [6.046, 4.022, 23.024], [7.811, 7.578, 21.133], [4.886, 7.475, 18.227], [0.764, 7.958, 21.216], [6.049, 1.496, 22.837], [9.547, 5.488, 24.418], [0.794, 1.528, 24.79], [7.417, 2.333, 16.617], [3.056, 5.728, 14.648], [6.018, 9.485, 19.674], [0.975, 10.91, 20.326], [5.186, 9.969, 13.521], [2.843, 9.755, 14.261], [5.412, 3.762, 18.173], [7.18, 8.826, 12.076], [7.755, 10.391, 21.564], [4.304, 10.536, 18.305], [0.84, 5.427, 15.438], [9.759, 7.736, 12.348], [6.02, 7.872, 16.244], [7.699, 2.993, 21.252], [9.434, 9.044, 19.531], [2.452, 8.623, 18.981], [9.3, 5.653, 14.603], [5.642, 5.63, 16.518], [5.791, 2.359, 14.483], [0.593, 0.858, 17.987], [6.257, 10.146, 17.064], [0.755, 5.036, 17.759], [3.294, 9.306, 16.691]]}, "run_times": ["melt and quench of 2 cells with the learned potential PET-MAD, 64 runs (166 atoms): 2,287 to 4,981 s each on 4 vCPUs (AMD EPYC, Intel Xeon).", "r²SCAN relaxation, 128 runs (166 atoms): 161 to 1,592 s each on 16 vCPUs (AMD EPYC, Intel Xeon).", "HSE06 single point, 4 runs (166 atoms): 442 to 631 s each on 16 vCPUs (AMD EPYC)."]}